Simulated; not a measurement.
{"property": "core-level binding energies and their shifts (XPS)", "surface": "hydroxylated monoclinic HfO₂(-111), with 2.3 terminal OH and 2.3 bridging OH per nm²", "species": "CO (carbon monoxide), adsorbed whole. Its C is bonded to 1 Hf of the surface. Within the slab 1 Hf–O bond formed.", "structure_from": "r²SCAN+rVV10 in our DFT code relaxed it, after a search with a learned potential. It's the lowest structure found in which the adsorbate stays whole, and its reactions, which may lead lower, weren't searched for. In that functional it lies at -0.63 eV from the clean slab and the free adsorbate.", "series": ["Core levels after adsorption of light diatomic gases on hydroxylated monoclinic HfO₂(-111), with 2.3 terminal OH and 2.3 bridging OH per nm², changing the molecule", "Core levels after adsorption of CO on hydroxylated crystalline oxides, changing the oxide", "Core levels after adsorption of CO on hydroxylated HfO₂, changing its form and face", "Core levels after adsorption of CO on the metals, nitrides and oxides that meet in selective deposition, changing the surface", "Core levels after adsorption of CO on monoclinic HfO₂(-111), changing how the surface is ended"], "slab": "The slab was cut from the bulk crystal, with 3 trilayers, of which the lowest is held. Water was split on it, at places that were sought with the learned potential PET-MAD and ranked in r²SCAN+rVV10. Its back has the same ending, which is held too. Here its cell has 12 H, 79 O, 36 Hf and C in all, on 1.31 nm², which makes 0.76 of the added species per nm². A terminal OH can lean over to bridge two Hf at almost no change of energy, so an adsorbate can move it. On the like face of ZrO₂ every OH is bridging.", "definition": "A binding energy is the energy that takes one electron out of that atom's core shell, with the other electrons relaxed and the nuclei held, as in the main line of an X-ray photoelectron spectrum (XPS). It counts from the clean face's vacuum level, with the substrate's own lines held where they are on the clean face, as spectra are aligned in practice. A measured spectrum counts from the sample's Fermi level, and so lies several eV lower, so it's the distances between the lines here, the substrate's included, that compare with one. A shift is this line less the other, so that a positive one is a higher binding energy. Its initial-state part is the change in the depth of the shell's Kohn–Sham level without a hole, and its final-state part is the rest, which is negative where the hole is better screened. Satellites, multiplets and vibrations are left out.", "method": "Plane-wave PAW DFT in VASP 6.6.1, in r²SCAN, HSE06 and PBEsol, all on that one structure, with a cutoff of 450 eV, real-space projectors, Gaussian smearing of 0.05 eV, the Γ point, and the Coulomb kernel cut off across the vacuum. The PAW files are H, O, Hf_sv_GW and C. Each energy is the difference of two self-consistent total energies, with and without the hole (ΔSCF). The hole is spherical and has no spin, and the rest of the core is frozen. The runs have no spin. The electron leaves the slab. Our own classical correction turns the thin slab, with a hole in every cell, into a thick solid with one hole. It treats the hole as a charge in a layered dielectric (after Komsa and Pasquarello, Phys. Rev. Lett. 110, 095505, 2013), whose permittivity is the slab's own answer to a field in r²SCAN. With a hole the bands' fillings are held, with few or no empty bands, so VASP's warnings of too few bands and of their order are expected. The energy is minimised until a step gains under 3 meV, or for at most 16 steps (twice, if those still gain over 30), in PBEsol from the ground state's orbitals, and then in each other functional from the last one's. That aims at the state which grows out of the ground state, though where the hole pulls an empty level down, electrons can drift into it. Charges are Bader's, from critic2, and count the hole's own. They're only a rough guide to a shift, since a hole makes its atom's basin swell, and the border between two atoms of one element moves easily. So a species' gain of Bader electrons overstates what the hole draws from the slab, most of all where its atom is bonded to the surface. A bond here is a distance within about 0.4 Å of the sum of two covalent radii.", "scale": "The calculation gives only differences, so each functional is made to match one measured line of each element, which no shift depends on: C 1s at 290.84 eV in CH4 gas (as given by Wang and Chong, 2025); O 1s at 539.9 eV in H2O gas (as given by Ozaki et al., 2016); Hf 4f7/2 at 14.2 eV from the Fermi level in hafnium (as given by the X-Ray Data Booklet), with HSE06 made to match r²SCAN on HfCl4 gas instead. ", "known_errors": "Our lab check was on OH, water and small molecules on oxides, half of them on TiO₂. r²SCAN missed 14 measured shifts between two lines of one element in one sample by 0.30 eV on average, or 11% of their mean size (HSE06 by 0.31 eV and PBEsol by 0.29 eV), and by 1.1 at most, and had the right sign in 14 of the 14 of 0.2 eV or more. It missed 4 distances between lines of unlike elements by 0.34 eV on average, or 0.16% (HSE06 by 0.26 eV and PBEsol by 0.53 eV), and by 0.5 at most. That met our own marks. It had no case like this one, with such a species on this sort of substrate, so these values' errors may be larger. A transition metal's own line in a compound is less sure: r²SCAN missed 6 measured shifts of Ti, Cr, Fe and Co between gases by 0.45 eV on average, or 18% (HSE06 by 0.30 eV). The scale of Hf is set in a metallic crystal, and carries over to other materials less well. On such scales r²SCAN's binding energies of gases were off from measurements by -0.1 to +0.1 eV for Sn, -1.2 to -0.3 eV for Ti, -1.1 to -0.3 eV for Cr, +0.3 to +0.4 eV for Fe and +0.2 to +0.9 eV for Co (at most 0.3%), and no other element was tested. A distance between such a line and another element's has that error too, and shifts between like compounds should be surer. On the molecules by which we chose the PAW files, r²SCAN's shifts differed on average from those of all-electron PySCF, whose whole core relaxes, by 0.05 eV for C (1%; 10 molecules; 0.03 eV in the final-state part alone), 0.03 eV for O (2%; 8 molecules; 0.05 eV in the final-state part alone) and 0.04 eV for Hf (2%; 3 molecules; 0.25 eV in the final-state part alone). In tests on a few insulators and semiconductors, a line moved by 0.03 eV on average and 0.16 at most with the holes twice as far apart, at the same coverage (21 holes, in PBEsol); by 0.03 eV on average and 0.10 at most with a thicker slab (9 holes, in PBEsol); by 0.01 eV on average and 0.08 at most with a finer k-mesh (15 holes, in PBEsol); by 0.03 eV on average and 0.13 at most with a cutoff of 600 eV and exact projectors (9 holes, in r²SCAN). Between our thin slabs of one compound, the distance of the substrate's own lines from each other varies by up to about 0.4 eV (0.7 in SrTiO₃). No shift of a surface species from a free molecule was checked against measurements, and such a one also has the error of the face's vacuum level. The lines are for this coverage, and include the field of the species in the other cells. In three PBEsol tests outside metals, a quarter of the coverage moved a line by 0.14 to 0.37 eV, or 14 to 27% of the species' change to the vacuum level. A line also depends on its structure: bonds 0.02 Å shorter moved one molecule's Hf 4f by 0.22 eV.", "substrate": {"about": "Its own lines are of a hole on one atom near the clean slab's middle, which is only 5 Å under its outermost atoms, moved by their initial-state shifts to the mean of that element's atoms there.", "binding_energy_eV": {"Hf 4f7/2": {"r²SCAN": 21.33, "HSE06": 21.31, "PBEsol": 20.97}, "O 1s": {"r²SCAN": 535.2, "HSE06": 535.2, "PBEsol": 535.35}}, "standard_deviation_of_those_atoms'_levels_in_r²SCAN_eV": {"Hf": 0.05, "O": 0.21}, "electronic_permittivity_in_the_slab's_middle_in_r²SCAN": 4.5, "change_of_the_vacuum_level_from_the_clean_face's_in_r²SCAN_eV": -0.29}, "lines": [{"line": "C 1s", "atom": "C1", "which_is": "C in CO, bonded to O, and to Hf of the surface", "atoms_like_it_with_itself": 1, "bond_lengths_ang": {"O": [1.12], "surface Hf": [2.54]}, "height_over_the_clean_face's_outermost_heavy_atom_ang": 0.6, "doubt": "Its energy was slow to settle, probably as electrons drifted into a level that the hole pulls down. So every functional's value may include some or all of that transfer, and a measured line may be split, or lie higher. ", "binding_energy_eV": {"r²SCAN": 293.53, "HSE06": 294.31, "PBEsol": 293.38}, "shifts": [{"from": "free CO's C bonded to O", "eV": {"r²SCAN": -2.81, "HSE06": -2.2, "PBEsol": -3.01}, "initial-state_part_in_r²SCAN_eV": 0.79, "final-state_part_in_r²SCAN_eV": -3.6}], "in_r²SCAN": {"bader_charge_without_and_with_the_hole_e": [1.13, 0.74], "species'_gain_of_bader_electrons_with_the_hole": 0.65, "correction_for_the_hole's_images_already_included_eV": 2.34}}, {"line": "O 1s", "atom": "O2", "which_is": "O in CO, bonded to C", "atoms_like_it_with_itself": 1, "bond_lengths_ang": {"C": [1.12]}, "height_over_the_clean_face's_outermost_heavy_atom_ang": 1.6, "doubt": "Its energy was slow to settle, probably as electrons drifted into a level that the hole pulls down. So every functional's value may include some or all of that transfer, and a measured line may be split, or lie higher. ", "binding_energy_eV": {"r²SCAN": 540.46, "HSE06": 540.78, "PBEsol": 540.32}, "shifts": [{"from": "the substrate's own line", "eV": {"r²SCAN": 5.26, "HSE06": 5.59, "PBEsol": 4.97}, "initial-state_part_in_r²SCAN_eV": 3.71, "final-state_part_in_r²SCAN_eV": 1.55}, {"from": "free CO's O bonded to C", "eV": {"r²SCAN": -2.19, "HSE06": -1.82, "PBEsol": -2.42}, "initial-state_part_in_r²SCAN_eV": 0.54, "final-state_part_in_r²SCAN_eV": -2.73}], "in_r²SCAN": {"bader_charge_without_and_with_the_hole_e": [-1.12, -0.65], "species'_gain_of_bader_electrons_with_the_hole": 0.49, "correction_for_the_hole's_images_already_included_eV": 2.53}}, {"line": "Hf 4f7/2", "atom": "Hf3", "which_is": "surface Hf bonded to 6 O, and to C of the species", "atoms_like_it_with_itself": 1, "bond_lengths_ang": {"O": [2.0, 2.04, 2.12, 2.13, 2.13, 2.28], "species C": [2.54]}, "height_over_the_clean_face's_outermost_heavy_atom_ang": -1.9, "binding_energy_eV": {"r²SCAN": 21.18, "HSE06": 21.16, "PBEsol": 20.83}, "shifts": [{"from": "the substrate's own line", "eV": {"r²SCAN": -0.15, "HSE06": -0.15, "PBEsol": -0.15}, "initial-state_part_in_r²SCAN_eV": -0.26, "final-state_part_in_r²SCAN_eV": 0.11}], "in_r²SCAN": {"bader_charge_without_and_with_the_hole_e": [2.62, 2.76], "correction_for_the_hole's_images_already_included_eV": 2.24}}, {"line": "O 1s", "atom": "O4", "which_is": "surface O bonded to H and 2 Hf", "atoms_like_it_with_itself": 1, "bond_lengths_ang": {"H": [0.96], "Hf": [2.19, 2.29]}, "height_over_the_clean_face's_outermost_heavy_atom_ang": -0.3, "binding_energy_eV": {"r²SCAN": 536.35, "HSE06": 536.34, "PBEsol": 536.38}, "shifts": [{"from": "the substrate's own line", "eV": {"r²SCAN": 1.15, "HSE06": 1.15, "PBEsol": 1.03}, "initial-state_part_in_r²SCAN_eV": 0.17, "final-state_part_in_r²SCAN_eV": 0.98}], "in_r²SCAN": {"bader_charge_without_and_with_the_hole_e": [-1.32, -0.81], "correction_for_the_hole's_images_already_included_eV": 2.39}}, {"line": "Hf 4f7/2", "atom": "Hf5", "which_is": "surface Hf bonded to 7 O", "atoms_like_it_with_itself": 1, "bond_lengths_ang": {"O": "2.10 to 2.29"}, "height_over_the_clean_face's_outermost_heavy_atom_ang": -1.6, "binding_energy_eV": {"r²SCAN": 21.65, "HSE06": 21.65, "PBEsol": 21.28}, "shifts": [{"from": "the substrate's own line", "eV": {"r²SCAN": 0.32, "HSE06": 0.34, "PBEsol": 0.31}, "initial-state_part_in_r²SCAN_eV": 0.19, "final-state_part_in_r²SCAN_eV": 0.13}], "in_r²SCAN": {"bader_charge_without_and_with_the_hole_e": [2.68, 2.82], "correction_for_the_hole's_images_already_included_eV": 2.25}}], "agreement_of_the_functionals": {"shifts_whose_sign_they_agree_on": 6, "shifts_whose_sign_they_disagree_on": 0, "their_mean_span": "0.36 eV, or 18% of the shifts' mean size"}, "clean_face's_top_atoms'_binding_energies_in_r²SCAN_eV": ["O bonded to H and Hf, 0.0 Å deep: 535.96", "Hf bonded to 7 O, 1.9 Å deep: 21.28", "Hf bonded to 7 O, 2.2 Å deep: 21.59", "O bonded to H and 2 Hf, 0.6 Å deep: 536.22", "O bonded to 3 Hf, 1.3 Å deep: 534.75", "O bonded to 3 Hf, 1.2 Å deep: 535.15", "Hf bonded to 6 O, 1.9 Å deep: 21.52", "O bonded to 4 Hf, 2.8 Å deep: 535.51", "O bonded to 3 Hf, 2.0 Å deep: 534.75", "O bonded to 3 Hf, 1.7 Å deep: 535.11", "O bonded to 3 Hf, 3.2 Å deep: 535.19"], "structure": {"about": "In Å, with z along the outward normal. The atoms with lines are numbered, and the rest of the species and the slab's nearest atoms follow.", "cell_ang": [[11.87, 0.0, 0.0], [-4.945, 11.033, 0.0], [0.0, 0.0, 23.0]], "atoms": ["C1 0.00 0.00 0.00", "O2 0.34 0.28 1.03", "Hf3 -0.59 -0.25 -2.46", "O4 -2.06 3.33 -0.86", "Hf5 -0.19 3.76 -2.12", "H -2.49 4.08 -0.42", "O -0.56 -0.45 -4.45", "O -0.98 1.73 -2.18", "O 0.90 2.89 -3.69", "O 1.14 5.35 -2.47", "O -1.82 3.89 -3.46", "O 0.54 -2.04 -2.53", "O 1.45 0.36 -2.35", "O -1.84 -1.82 -1.72", "O 1.56 2.96 -1.16", "Hf -3.00 2.31 -2.55", "O -1.18 5.73 -1.73", "O -2.71 0.23 -3.16", "H 2.07 3.70 -0.74", "O -4.18 4.10 -2.46", "O 2.23 -2.02 -0.56", "Hf -2.93 5.68 -2.84", "Hf 2.52 -1.45 -2.51", "Hf -2.32 0.39 -5.27", "Hf -3.59 -1.72 -2.81", "Hf 2.61 1.99 -2.79", "Hf -0.74 -3.63 -2.26", "Hf 0.07 7.18 -2.51", "O -4.95 1.72 -2.16"]}, "run_times": ["the ground state of a slab in VASP, in PBEsol and then r²SCAN and then HSE06, with its answer to a field (128 atoms): 3,040 s on 16 vCPUs (AMD EPYC).", "a core hole of a slab in VASP, in PBEsol and then r²SCAN and then HSE06, 5 runs (128 atoms): 1,571 to 2,189 s each on 16 vCPUs (AMD EPYC, Intel Xeon)."]}